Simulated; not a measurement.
{"film": "amorphous In–Ga oxide (In:Ga = 1:1)", "defect": "an oxygen vacancy", "series": "Oxygen vacancies in amorphous In–Ga oxide (In:Ga = 1:1), from site to site", "method": "Plane-wave PAW DFT in our DFT code, at the one k-point (¼, ¼, ¼) and at the film's own fixed lattice. r²SCAN found the structures, with the middle of a smooth cutoff at 330 eV in the searches and then at 540 eV. HSE06, DD-PBE0 and HISS are single points at those structures, at 510 eV. DD-PBE0 has 1/ε∞ = 0.275 of exact exchange, by the film's calculated ε∞, and HISS is a double range-separated hybrid. An even number of electrons was relaxed without spin, and then tested for a lower magnetic state in r²SCAN, but in the hybrids only at saddles with a narrow gap. \"HSE06, relaxed\" is no single point, but has each structure converged again in HSE06. At each charge DFT relaxed starting structures about the site, and for a full shell that stayed there a learned potential proposed more. The lowest form at the site was taken, which needn't be the lowest in the cell. Where hops were searched, it then settled, step by step, into any lower minimum that it reaches with its electrons kept, either over less than 0.2 eV or, if that minimum is no hop away, by a way no higher than its lowest hop. Values are for the settled form unless they say otherwise. A vacancy lies at that O site of the perfect film which is left over when all O are matched to those by the least movement, so it can move while trapped electrons stay on some of the same metals. An ionised one often settles at another site, and its main level then includes that move. Annealing, which wasn't done, would let an ionised one find lower sites and the glass close up further about it, and so raise its levels. A formation energy has the Fermi level at the conduction edge, counts O from ½O₂ and H from ½H₂ at rest, and has Kumagai and Oba's correction for a charge's images. A level (q/q′) is the Fermi level at which those charges tie. Levels are counted from the same method's conduction edge in the perfect cell, with its atoms at rest, so a negative one is in the gap and a positive one in the band. That edge is at Γ, from a 2×2×2 mesh. Electrons that spread over more than a quarter of the atoms are the band's, and give no value. Atoms' shares and charges, lengths and harmonic wavenumbers are r²SCAN's. A free energy adds the ideal gas and three modes for each atom that comes or goes, and no other change in the film's vibrations or edges. To see whether the glass itself had relaxed, each full shell's form was undone, with any missing O put back in the best of up to 25 holes. A form one hop away wasn't, and may include such a gain. It's the end of one of the lowest few hops, and others may end lower. In, Ga and Zn count as bonded to O within 2.65, 2.35 and 2.5 Å, and to H within 2.45, 2.2 and 2.25. A bond to O is broken or made if it passes that by 0.15 Å on both sides. Coordinates are in Å from the O, the vacant site, the H or the middle of two H.", "film's_making": "The film is modelled by 8 cubic, periodic and stoichiometric cells of 180 atoms, with no surface and no hydrogen of their own. A learned potential cooled each from a melt, at 10 K/ps from 1,900 to 700 K, at no pressure. r²SCAN relaxed the cells to zero pressure, though a cube keeps a shear stress of about 1 GPa, and aged them: it put a vacancy (neutral, and +2) or a proton at each O, or a hydride beside each metal atom, relaxed, undid that and relaxed again, and kept any form that was over 0.04 eV lower with no O–O or metal–metal bond. A wider search can still find lower ones. A sputtered or ALD film isn't made so, and its structure may differ.", "known_errors": "At 34 sites r²SCAN's search was repeated with twice the effort and another seed. Of their 60 forms, 49 kept their energy within 0.05 eV. Seven came out lower, by up to 0.4 eV (about 30% of r²SCAN's gap), and four higher, by up to 0.75. Forms in five compositions were relaxed again in cells eight times as large, in r²SCAN at the lower cutoff and with no new search. Some bare vacancies then gave their electrons to the band, and fell by 0.4 to 1.5 eV (30% of r²SCAN's gap or more), so the small cell can hold forms that a film wouldn't. They were all three neutral ones whose filled level lay within 0.3 eV of the conduction edge, three of 13 from there to 0.7, and seven of nine at +1 within 0.6, but none of 13 deeper forms. With electrons kept at the defect, 39 levels moved by 0.05 eV (root mean square; 4% of that gap), and 81 formation energies by 0.06, but 20 others, in which more than five atoms move over 0.5 Å, by 0.18 (15%). At the same structures, 16 r²SCAN levels differed in VASP by 0.04 eV, and 40 formation energies by 0.07 (root mean squares; 3 and 5% of the gap). From each method's conduction edge, 29 levels lay on average 0.57 eV higher in r²SCAN than in the RPA with G₀W₀'s edge, and 0.40 higher in HSE06 (19 and 14% of G₀W₀'s gap). DD-PBE0's and HISS's differed from the RPA's by 2 and 5% of it (root mean squares), though their gaps are 17% wider. Where the ionised vacancy barely stays at its site, how far it settles depends on the search. ", "lab_check": "We found no measured thermodynamic level or formation energy of this defect in an amorphous film, so those and their trends with composition are unchecked. In crystalline ZnO, each method makes the vacancy deep, with no stable +1 charge, as is observed. Its filled level's depth there was 32% (1.0 eV) less than its absorption peak's energy in HSE06, which misses our bar of 0.8 eV, and 9 to 11% less in DD-PBE0 and HISS. With no bar set, 53 neutral vacancies' filled levels in amorphous InGaZnO₄ were compared with the mean optical depths of states in two sorts of transistor, which were put down to vacancies only by comparison with DFT. On average HSE06's were 17 and 31% too shallow, DD-PBE0's 36 and 13% too deep, and HISS's within 15%. HSE06's gap of amorphous InGaZnO₄ is 21% under measured ones, and DD-PBE0's and HISS's are 8 to 9% over.", "cell": {"atoms": "In36 Ga36 O108", "side_Å": 13.21, "film's_density_g/cm³": 6.02}, "site": "cell 5, site 125 (InGa2), an O that was chosen at random, apart from its cell's others", "that_O_in_the_perfect_film": {"its_metals_(and_how_many_O_each_has)": "Ga at 1.84 Å (4 O), Ga at 1.85 Å (4 O), In at 2.18 Å (5 O)", "Bader_charge_e": -1.33, "electron's_potential_energy_over_the_mean_at_O_eV": -0.23, "atoms_within_3.5_Å_xyz": "O 0.00 0.00 0.00; Ga 0.04 -0.74 1.69; Ga -0.76 1.67 0.23; In 0.60 -0.77 -1.95; O -2.42 1.32 -0.58; O -0.69 1.82 2.08; O 2.06 -1.85 -0.95; O -1.70 -0.66 2.36; O 1.41 1.09 -2.42; O 0.14 3.01 -0.55; O 0.56 -2.50 1.68; O 1.41 -0.17 2.76; O -1.25 -0.54 -2.89; In 2.15 2.45 -1.02; O -2.12 -2.70 0.37; Ga -2.32 0.87 -2.44; O 3.23 1.26 0.29"}, "cell's_gap_eV": {"r²SCAN": 1.53, "HSE06": 2.55, "DD-PBE0": 3.49, "HISS": 3.51, "HSE06, relaxed": 2.64}, "calculated_static_permittivity_in_the_correction": 12.9, "charges": [{"charge": "+2", "starting_structures": "29, of which 4 went to another place or bonding", "film's_change": {"furthest_move": "Ga by 1.82 Å", "move_over_0.5_Å": "2 Ga and 1 O", "bonds_made": "4 Ga–O"}, "atoms_within_3.5_Å_xyz": "In 0.66 -0.88 -2.18; O -2.30 1.18 -0.60; O 1.92 -1.81 -0.89; O 1.20 1.11 -2.28; O -0.81 1.86 1.98; Ga -1.34 2.54 0.38; O -1.70 -0.67 2.60; O 0.02 3.19 -0.55; O -1.21 -0.60 -2.95; O 0.47 -2.59 1.91; In 2.04 2.48 -0.95; O 3.10 1.25 0.35; O -2.11 -2.59 0.39; O 1.26 -0.31 3.15; Ga -2.24 0.85 -2.48", "formation_energy_eV": {"r²SCAN": 4.1, "HSE06": 4.47, "DD-PBE0": 5.36, "HISS": 5.92, "HSE06, relaxed": 4.55}, "of_which_the_images'_correction_in_r²SCAN_eV": 0.31, "a_lower_form_one_hop_away": {"hop": "the vacancy moves", "barrier_in_r²SCAN_eV": 1.1, "formation_energy_eV": {"r²SCAN": 3.72, "HSE06": 3.82, "DD-PBE0": 4.63, "HISS": 4.77, "HSE06, relaxed": 3.87}}}, {"charge": "+1", "starting_structures": "5, of which 1 gave electrons to the conduction band", "trapped_electrons": {"of_the_highest_filled_level": "In with 3 O has 23% (and gains 0.46 e), Ga with 3 O has 17% (and gains 0.32 e)", "closest_of_those_metals": "In–Ga at 2.93 Å, against 3.54 in the perfect film"}, "film's_change": {"furthest_move": "Ga by 1.94 Å", "move_over_0.5_Å": "1 Ga, 3 O and 1 In", "bonds_broken": "2 In–O and 1 Ga–O", "bonds_made": "3 In–O and 3 Ga–O"}, "trapped_electrons'_Kohn–Sham_level_eV": {"r²SCAN": -1.43, "HSE06": -2.13, "DD-PBE0": -3.02, "HISS": -2.87, "HSE06, relaxed": -2.04}, "formation_energy_eV": {"r²SCAN": 4.69, "HSE06": 4.93, "DD-PBE0": 5.43, "HISS": 6.03, "HSE06, relaxed": 4.96}, "of_which_the_images'_correction_in_r²SCAN_eV": 0.1}, {"charge": "0", "starting_structures": "22, of which 3 gave electrons to the conduction band", "trapped_electrons": {"of_the_highest_filled_level": "In with 3 O has 21% (and gains 0.68 e), Ga with 3 O has 18% (and gains 0.53 e)", "closest_of_those_metals": "In–Ga at 2.57 Å, against 3.54 in the perfect film"}, "film's_change": {"furthest_move": "Ga by 1.97 Å", "move_over_0.5_Å": "1 Ga, 3 O and 1 In", "bonds_broken": "2 In–O and 1 Ga–O", "bonds_made": "3 In–O and 5 Ga–O"}, "atoms_within_3.5_Å_xyz": "In 0.34 -0.48 -1.18; Ga -0.71 1.41 0.19; O 1.91 -1.79 -0.92; O -0.81 1.88 1.96; O -2.46 1.27 -0.64; O 0.13 2.87 -0.56; O 1.62 0.83 -2.32; O 1.30 -0.28 2.72; O -1.08 -0.57 -2.80; O -1.70 -0.62 2.58; O -2.10 -2.56 0.39; O 3.18 1.30 0.25; In 2.14 2.47 -1.15; Ga -2.29 0.81 -2.48; O 0.36 -2.73 2.14", "trapped_electrons'_Kohn–Sham_level_eV": {"r²SCAN": -1.15, "HSE06": -1.83, "DD-PBE0": -2.7, "HISS": -2.48, "HSE06, relaxed": -1.89}, "formation_energy_eV": {"r²SCAN": 3.8, "HSE06": 3.75, "DD-PBE0": 3.85, "HISS": 4.45, "HSE06, relaxed": 3.75}, "a_lower_form_one_hop_away": {"hop": "the vacancy moves", "barrier_in_r²SCAN_eV": 1.24, "formation_energy_eV": {"r²SCAN": 3.18, "HSE06": 3.26, "DD-PBE0": 3.41, "HISS": 4.2, "HSE06, relaxed": 3.23}}}], "level_(+2/0)_from_the_conduction_edge_eV": {"r²SCAN": -0.15, "HSE06": -0.36, "DD-PBE0": -0.76, "HISS": -0.74, "HSE06, relaxed": -0.4}, "that_level_with_the_lower_forms_one_hop_away_eV": {"r²SCAN": -0.27, "HSE06": -0.28, "DD-PBE0": -0.61, "HISS": -0.29, "HSE06, relaxed": -0.32}, "stable_charge_at_the_conduction_edge,_before_any_hop": {"r²SCAN": "0", "HSE06": "0", "DD-PBE0": "0", "HISS": "0", "HSE06, relaxed": "0"}, "those_methods_agree_on_it": true, "levels_with_every_charge_at_the_chosen_site_eV": {"(+2/+1)": {"r²SCAN": 0.59, "HSE06": 0.46, "DD-PBE0": 0.07, "HISS": 0.11, "HSE06, relaxed": 0.41}, "(+1/0)": {"r²SCAN": -0.9, "HSE06": -1.18, "DD-PBE0": -1.58, "HISS": -1.58, "HSE06, relaxed": -1.21}}, "correlation_energy_U_there,_the_second_electron's_level_less_the_first's_eV": {"r²SCAN": -1.48, "HSE06": -1.63, "DD-PBE0": -1.66, "HISS": -1.69, "HSE06, relaxed": -1.62}, "notes": ["At charge +2, the film doesn't go back once the defect is undone, but in r²SCAN stays 1.35 eV over where it began.", "At charge +1, the program warns of unconfirmed_state in HSE06, DD-PBE0, HISS and relaxed HSE06.", "At charge 0, the film doesn't go back once the defect is undone, but in r²SCAN stays 1.35 eV over where it began."], "note_on_the_runs": "A run of rough relaxations has up to four, with the time of all and the steps of the longest.", "run_times": ["rough r²SCAN relaxations of a search, in our DFT code, 33 runs (179 to 180 atoms): 52 to 880 s each on 8 vCPUs (AMD EPYC, Intel Xeon).", "relaxations with a learned potential, and not DFT, 2 runs (179 atoms): 7 to 8 s each on one shared H100.", "r²SCAN relaxation and single point, in our DFT code, 6 runs (179 to 180 atoms): 273 to 532 s each on 8 vCPUs (AMD EPYC, Intel Xeon).", "single points in HSE06, DD-PBE0, HISS, with the search for lower states, in our DFT code, 4 runs (179 to 180 atoms): 38 to 186 s each on one H200.", "HSE06 relaxation and single point, in our DFT code, 4 runs (179 to 180 atoms): 20 to 72 s each on one H200.", "rough r²SCAN relaxations of a search, in our DFT code, 2 runs (179 atoms): 284 to 301 s each on 4 vCPUs (AMD EPYC).", "the molecule O₂ in each method, in our DFT code (2 atoms): 256 s on 8 vCPUs (AMD EPYC).", "r²SCAN force constants by finite differences, in our DFT code (180 atoms): 318 s on 8 vCPUs (AMD EPYC).", "single points in r²SCAN, HSE06, DD-PBE0, HISS, with the search for lower states, in our DFT code (180 atoms): 144 s on one H200.", "single points in HSE06, with the search for lower states, in our DFT code (180 atoms): 40 s on one H200."]}